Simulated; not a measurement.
{"formula": "Y4N2S3", "space_group": "Pnnm", "property": "point defect", "of": {"defect": "Mg on Y's site", "site": ["Y", "4g", 0.213, 0.4366, 0]}, "method": {"name": "HSE06 supercell at one k-point, with the atoms held where r²SCAN left them after a search in PBEsol, and corrected for its size", "program": "VASP 6.6.1, with our DFT code for the band gap and the permittivities, and pydefect 0.10.1 for the correction"}, "notes": ["VASP then ran HSE06 on six of the defect's structures and on the perfect cell, with the atoms held. Those are the states that were stable in r²SCAN or might become so, and the hybrid hasn't tested any other charge. The valence-band top is the perfect cell's highest level, moved by r²SCAN's step from its k-point to the true top, and the gap of 2.1 eV is HSE06's by our DFT code.", "Each charge's spin was chosen at a k-point that splits degenerate levels, and in PBEsol unless another came close there, so a higher one may be the true one. This Mg has no valence electron left to give once the defect's charge is −1, so at +1 the further holes are on the host's atoms. Only the nearest neighbours are listed, so longer bonds may be left out.", "The remaining notes are on the crystal's structure and ground state.", "The gap in r²SCAN is typically 20 to 30% too narrow, by our tests."], "caution": "Some of these results are doubtful; see the notes after them.", "values": {"host_band_gap_eV": 2.13, "stable_charges": [2, 1, -1], "further_charges_may_be_stable": true, "transition_levels": [{"charges": "+2/+1", "above_valence_band_eV": 0.98, "below_conduction_band_eV": 1.15}, {"charges": "+1/-1", "above_valence_band_eV": 1.01, "below_conduction_band_eV": 1.11}]}, "structure": {"cell": {"a": 6.567, "b": 14.654, "c": 3.807}, "sites": [["Y", "4g", 0.213, 0.4366, 0], ["Y", "4g", 0.2849, 0.1552, 0], ["N", "4g", 0.1231, 0.5835, 0], ["S", "2a", 0, 0, 0], ["S", "4g", 0.2974, 0.7972, 0]], "relaxed_in": "r²SCAN", "starting_structure": "a calculated one from the Materials Project"}, "ground_state": {"method": "r²SCAN", "program": "our DFT code", "energy_above_hull_meV_per_atom": 42, "magnetic_order": "none"}, "notes_on_the_results": {"notes": ["Charges from +3 to −1 were calculated, in a supercell of 72 atoms whose images lie 10.1 Å apart. There, at one mean-value k-point, away from Γ, VASP relaxed 19 defect structures with PBEsol, and then, with r²SCAN, the best at each charge that the defect held. A relaxation stops, often at its first step in the second functional, once it is predicted to gain under 4 meV more in the first or 8 meV in the second, and that gain is counted. One that runs out of steps may have up to 50 meV left. The size correction (after Kumagai and Oba) uses a static permittivity of 14.9 to 16.5 by axis. Of two sites it is on the one that is lowest at a charge of −1, by 0.07 eV in PBEsol. Its other charges were started only there, and on another site its levels may differ.", "A charge of +3 isn't counted, since in r²SCAN the last carrier at +3 lies on the host, and is repelled by the defect.", "As the Fermi level rises through the gap, the defect's charge seems to go from +3 to +2, then +1, then −1. (+3/+2) isn't settled, and came out 0.48 eV above the valence-band top and 1.65 eV below the conduction-band bottom. (+2/+1) lies 0.98 eV above the valence-band top and 1.15 eV below the conduction-band bottom. (+1/−1) lies 1.01 eV above the valence-band top and 1.11 eV below the conduction-band bottom. It takes more than one electron at once (negative U), and there the charge 0 lies 0.38 eV higher.", "Counting from the valence-band top, the study from r²SCAN's energies, in the same gap, has (+3/+2) at 0.47 eV; (+2/+1) at 0.97 eV; (+1/−1) at 0.97 eV. Not all of that study's levels are settled.", "At a charge of −1, it has 2 N at 2.10 Å and 4 S at 2.81 to 2.93 Å, where Y had 2 N at 2.23 Å and 4 S at 2.79 to 2.84 Å. At a charge of +1, it has 2 N at 2.12 to 2.17 Å and 4 S at 2.55 to 2.75 Å, where Y had 2 N at 2.23 Å and 4 S at 2.79 to 2.84 Å, and lies 0.3 Å off the site, and one N atom has moved 1.5 Å off its site, and two N have formed a bond of 1.48 Å. At a charge of +2, with one unpaired electron and 80% of the atoms' spin on two N, it has 2 N at 2.14 to 2.17 Å and 4 S at 2.55 to 2.68 Å, where Y had 2 N at 2.23 Å and 4 S at 2.79 to 2.84 Å, and lies 0.4 Å off the site, and 2 N atoms have moved 0.9 to 1.0 Å off their sites, and two N have formed a bond of 1.38 Å. At a charge of +3, with two unpaired electrons and 82% of the atoms' spin on two N, it has 2 N at 2.24 to 2.29 Å and 4 S at 2.54 to 2.61 Å, where Y had 2 N at 2.23 Å and 4 S at 2.79 to 2.84 Å, and lies 0.5 Å off the site, and 2 N atoms have moved 0.8 Å off their sites, and two N have formed a bond of 1.32 Å.", "At a charge of +3, HSE06 leaves a force of 1.6 eV/Å, net of any in the perfect cell, on an atom, so that state might gain up to some tenths of an eV by relaxing.", "In r²SCAN another spin lay about as low at a charge of +3. The hybrid wasn't run with that spin, so such a charge may be more stable than it seems here.", "The remaining notes are on the crystal's structure and ground state.", "The crystal lies 42 meV per atom above another structure of this formula, one from the Materials Project in space group C2/m."], "on_the_method": {"known_error": "Only two deep acceptors' levels were checked, which were 0.06 and 0.13 eV deeper than measured."}}, "run_times": {"this_property": ["Our DFT code, r²SCAN single point (18 atoms, 24 k-points): 20 s on 4 vCPUs (Intel Xeon).", "Our DFT code, HSE06 single point with band energies (18 atoms, 40 k-points, bands at 3 k-points): 3.3 min on 16 vCPUs (Intel Xeon).", "Our DFT code, r²SCAN single point with band energies (18 atoms, 64 k-points, bands at 4 k-points): 29 s on 4 vCPUs (Intel Xeon).", "Our DFT code, r²SCAN DFPT Γ-point phonons, permittivity and Born charges with their ground state (18 atoms, 40 k-points, further k-points of its own for the field's response): 53 s on 16 vCPUs (Intel Xeon).", "pydefect, finite-size charge corrections, 34 runs: 2 to 3 s each on 4 vCPUs, summing to 79 s.", "Its runs, timed or not, include those on the perfect crystal, and the semilocal search for the defect's structures."]}}